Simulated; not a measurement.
{"material": "amorphous Si₆₁Ti₂₅Al₈Zr₆ oxide", "nominal_atomic_percent": {"Al": 2.7, "O": 66.22, "Si": 20.61, "Ti": 8.45, "Zr": 2.03}, "how_its_cells_were_made": "The learned potential PET-MAD-S 1.6 cooled 6 melts of about 100 atoms (starting temperature 4000 to 4400 K) at 89 to 98 K/ps, with its pressure corrected to DFT's, to 45% of their starting temperature, and then to 300 K in a few ps. VASP, in r²SCAN+rVV10 without spin, then relaxed each glass's atoms and volume at 0 K. Springs kept the hot anions from pairing. So fast a quench leaves more disorder than a real glass has, and the composition may really crystallise or unmix.", "cell": "Number 2 of 6. One cell's values scatter about the glass's.", "atoms_in_the_cell": {"Al": 4, "O": 66, "Si": 20, "Ti": 8, "Zr": 2}, "structure": {"method": "A learned potential's quench, last relaxed in r²SCAN+rVV10 by our DFT code.", "cubic_cell_side_angstrom": 10.927, "positions_angstrom": {"Al": [[2.48, 6.65, 9.05], [7.31, 2.01, 5.59], [0.97, 5.62, 2.69], [5.36, 6.67, 7.75]], "O": [[2.59, 9.53, 10.34], [5.96, 3.01, 5.2], [4.35, 4.92, 1.64], [5.25, 8.99, 0.59], [7.87, 2.71, 2.81], [4.82, 2.38, 8.28], [8.98, 2.03, 10.92], [10.68, 8.66, 6.73], [9.15, 6.46, 10.54], [0.67, 6.71, 9.61], [10.16, 3.55, 2.07], [3.89, 3.54, 10.45], [7.91, 4.42, 0.82], [7.01, 1.44, 7.21], [7.17, 6.47, 8.12], [6.58, 1.33, 9.88], [10.07, 2.36, 8.46], [5.07, 7.25, 2.59], [7.2, 3.61, 8.85], [0.82, 10.25, 4.74], [10.73, 4.29, 10.3], [8.55, 10.55, 10.07], [10.92, 6.24, 1.3], [10.89, 5.83, 4.11], [2.16, 7.81, 5.05], [9.59, 10.77, 7.65], [10.38, 8.88, 9.29], [8.46, 5.23, 3.23], [2.99, 3.55, 6.01], [0.86, 8.51, 2.78], [2.88, 0.78, 4.3], [3.15, 1.13, 9.98], [5.54, 5.58, 10.3], [9.79, 6.64, 7.89], [5.14, 5.13, 7.06], [4.42, 5.34, 4.26], [4.17, 7.46, 8.93], [9.2, 7.64, 3.38], [3.04, 9.97, 6.71], [5.12, 9.99, 8.67], [0.91, 2.05, 0.73], [0.84, 1.47, 6.09], [5.24, 7.97, 6.59], [2.58, 6.61, 2.82], [2.51, 0.21, 1.69], [8.57, 6.33, 5.64], [9.59, 9.05, 1.33], [5.56, 10.4, 5.35], [0.2, 0.4, 9.89], [2.18, 2.94, 8.45], [2.91, 6.0, 10.64], [7.26, 0.73, 4.06], [7.27, 7.46, 1.21], [8.98, 2.55, 5.61], [3.38, 9.26, 3.26], [0.47, 4.09, 6.73], [4.95, 0.35, 2.88], [1.63, 7.93, 7.89], [9.1, 9.97, 5.05], [6.59, 9.28, 3.01], [1.67, 4.07, 2.4], [9.54, 0.46, 2.72], [0.71, 1.81, 3.45], [2.49, 5.45, 7.82], [8.15, 8.58, 7.06], [7.32, 0.57, 1.35]], "Si": [[4.13, 5.04, 0.04], [8.61, 3.99, 2.2], [9.33, 6.21, 4.2], [9.31, 9.59, 6.57], [8.39, 6.97, 7.14], [6.43, 2.2, 8.5], [0.03, 7.72, 8.32], [2.24, 8.14, 3.46], [10.67, 5.84, 10.65], [9.92, 10.42, 9.23], [7.82, 0.88, 10.77], [8.1, 1.14, 2.66], [0.69, 2.82, 2.17], [2.03, 4.06, 7.22], [3.4, 10.88, 3.0], [6.03, 8.28, 1.83], [3.53, 2.54, 9.25], [1.31, 0.92, 4.66], [4.17, 5.95, 2.84], [6.03, 10.56, 3.84]], "Ti": [[10.55, 2.45, 10.18], [4.68, 4.17, 5.65], [1.93, 0.25, 10.89], [4.3, 9.04, 9.94], [4.86, 9.65, 6.86], [10.41, 2.56, 6.68], [1.64, 9.01, 6.24], [9.08, 7.44, 1.4]], "Zr": [[7.42, 5.18, 9.99], [10.13, 9.58, 3.35]]}}, "density": {"method": "The volume that VASP's r²SCAN+rVV10 gave after the learned potential's quench.", "known_error": "It was 4% from the measured density (root mean square) in 45 oxide glasses and dense films.", "g_per_cm3": 2.92}, "thermal_conductivity": {"method": "Calculated by the harmonic theory of Allen and Feldman, in r²SCAN+rVV10 without spin, by our plane-wave PAW DFT code. That relaxed the cell's atoms again at its volume, to 0.003 eV/Å, and found its force constants by perturbation theory, at 500 eV and Γ. They were interpolated to 4×4×4 wavevectors, with the long-ranged forces of the Born charges. A mode's diffusivity sums its couplings to the others by the heat flux, and we gave that sum's delta function a Gaussian's standard deviation of 1.4 meV, which is four spacings of the lower half of the modes. The modes have Bose–Einstein statistics, and the structure is frozen at every temperature. Anharmonicity, the long free paths of sound waves, any electrons' heat and a film's interfaces are left out.", "known_error": "It usually reads low, and it failed its check on films. For about 55 bulk oxide glasses at room temperature, it gave a median 0.8 of the measured value, and 0.65 to 1.1 for eight in ten. About a quarter of those were measured as diffusivities, which we multiplied by our own heat capacities. For 19 oxide and nitride films the median was 0.8 too, but that range was 0.5 to 1.6, and it predicted the changes between one laboratory's films no better than assuming none. In–Zn and In–Ga–Zn oxides read 0.45 to 0.75, and no oxide of Hf or Zr could be checked. Other temperatures are nearly unchecked, and the cold values can be much lower still, as Si₃N₄'s was at 100 K.", "at_300_k_w_per_m_k": 0.907, "along_x_y_and_z_at_300_k_w_per_m_k": [0.837, 0.882, 1.0], "by_temperature_w_per_m_k": {"100 K": 0.456, "150 K": 0.631, "200 K": 0.751, "250 K": 0.84, "300 K": 0.907, "400 K": 1.0, "500 K": 1.06, "600 K": 1.1}}, "dielectric_response": {"method": "Perturbation theory in r²SCAN+rVV10 by our DFT code, on a shifted 2×2×2 mesh, with the ions' part from the harmonic modes at Γ. One soft mode can dominate that part in a cell.", "known_error": "These weren't themselves checked against measurements. In 356 oxide cells both constants were a median 2% above those of a method in VASP, whose static constant erred by about 25% against measured oxides. That one was 1.6 to 1.8 times too high for five of nine films with much La or Zr, and only 0.4 to 0.6 of the four highest measured constants, those of Nb₂O₅, SrTa₂O₆, LaLuO₃ and a bismuth borate.", "electronic_dielectric_constant": 2.92, "static_dielectric_constant": 6.85, "mean_born_charges_e": {"Al": 3.07, "O": -1.87, "Si": 3.5, "Ti": 4.02, "Zr": 4.55}}, "run_times": ["r²SCAN+rVV10 relaxation, perturbation theory with a field and Allen–Feldman sums in our DFT code (100 atoms): 429 s on 16 vCPUs (AMD EPYC)."]}